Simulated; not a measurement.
{"formula": "NaYbP2S6", "space_group": "P-1", "property": "orbital make-up of the electronic states", "method": {"name": "r²SCAN+rVV10, with Löwdin's projections of the states", "program": "our DFT code", "known_error": "In our tests on 61 crystals, our DFT code and VASP agreed within 0.05 eV on a centre and 1 point on a share nine times in ten, but another choice of orbitals often changes a share by 10 to 60% of itself, and typically moves a centre by 0.1 eV, or by 0.3 for an early metal's d and 0.7 for a metal's p."}, "notes": ["Our DFT code projects the states on free atoms' orbitals, made orthogonal by Löwdin's method, and our own script averages over energy, so counts and shares are approximate.", "A shell's centre is the mean energy of the middle 80% of its filled states, over all its element's atoms, and its marks are the means around their 10% and 90% points. Its count includes its share of the bonds, so a formally empty shell has one too.", "Energies are from the Fermi level, and states are counted down to −12 eV, or −17 for Yb 5d, P 3p and S 3p. A shell may have gaps between its marks, so its centre is a mean and needn't be a level. Weight in a distant band can pull a mark far out, and the centre too.", "Densities of states are of both spins, and are converged to about 5%, except beside narrow peaks and in dips. Those at the Fermi level are averaged over about 0.1 eV, so beside a steep edge they take in its tail.", "The rest of the states lies in shells that aren't named, such as most elements' outer s, or in no orbital, as between the atoms. Most metals' empty p shells aren't projected on, so their neighbours' counts and shares take in part of that weight.", "The d shell of Yb is wide enough to take in part of the neighbours' states, so its weight in the filled states and at the Fermi level can be too high.", "These states are calculated without spin–orbit coupling, which would split Yb 4f.", "The remaining notes are on the crystal's structure and ground state.", "r²SCAN binds trivalent Yb too weakly, by about 0.6 eV for each Yb atom beyond its usual error, and divalent YbCl₂ by 0.4, in our tests against measurement. It also puts Yb's filled 4f levels too high, which narrows the gap of a compound of divalent Yb or closes it."], "caution": "The crystal's structure or ground state is in some doubt; see the notes after the results.", "values": {"filled_shells": {"Yb 5d": {"electrons_per_atom": 1.5, "centre_eV": null, "lower_mark_eV": null, "upper_mark_eV": -2.8}, "Yb 4f": {"electrons_per_atom": 13.7, "centre_eV": -0.43, "lower_mark_eV": -0.6, "upper_mark_eV": -0.2}, "P 3p": {"electrons_per_atom": 2.9, "centre_eV": null, "lower_mark_eV": null, "upper_mark_eV": -4.8}, "S 3p": {"electrons_per_atom": 4.5, "centre_eV": -4.2, "lower_mark_eV": -7.5, "upper_mark_eV": -2.5}}, "states_at_the_fermi_level_per_eV_per_atom": null, "mean_states_per_eV_per_atom_in_ranges_from_the_fermi_level": {"−1.5 to 0 eV": 0.93, "−0.3 to 0 eV": 1.33, "0 to 0.3 eV": 0.17, "0 to 1.5 eV": 0.14}, "shares_at_the_fermi_level_percent": {"Yb 4f": 80, "S 3p": 10, "P 3p": 5, "Yb 5d": 1, "the rest": 4}, "states_at_the_fermi_level_per_eV_per_atom_of_its_element": null}, "structure": {"cell": {"a": 6.693, "b": 7.261, "c": 9.741, "alpha": 88.62, "beta": 77.33, "gamma": 88.92}, "sites": [["Na", "2i", 0.0148, 0.3806, 0.2903], ["Yb", "2i", 0.4286, 0.1221, 0.7148], ["P", "2i", 0.2887, 0.0694, 0.0671], ["P", "2i", 0.4394, 0.3945, 0.4386], ["S", "2i", 0.1725, 0.0061, 0.2682], ["S", "2i", 0.1343, 0.2459, 0.9705], ["S", "2i", 0.1737, 0.3054, 0.5632], ["S", "2i", 0.3414, 0.8087, 0.5712], ["S", "2i", 0.3814, 0.8397, 0.9413], ["S", "2i", 0.4175, 0.5163, 0.2545]], "relaxed_in": "r²SCAN+rVV10", "starting_structure": "a calculated one from the Materials Project"}, "ground_state": {"method": "r²SCAN+rVV10", "program": "our DFT code", "energy_above_hull_meV_per_atom": 50, "magnetic_order": "ferromagnetic", "kind_of_order_is_decided_in_this_method": false}, "notes_on_the_results": {"notes": ["Part of Yb 5d lies far down, among the s bands, which pull its lower mark down to −15.1 eV, and can pull its centre too, which comes out at −6.65 eV, so neither is given as a value.", "Part of P 3p lies far down, among the s bands, which pull its lower mark down to −14.9 eV, and can pull its centre too, which comes out at −8.88 eV, so neither is given as a value.", "No value is given for the states at the Fermi level, since the states vary too steeply with energy there for an average to describe them.", "Within 1.5 eV of the Fermi level the density of states, per eV and atom and averaged over about 0.1 eV, is highest (4.32) at −0.50 eV. It stays above half of that from −0.58 to −0.38 eV. Unaveraged, it is under 0.002, as in a gap or a very light band, from about −2.16 to −0.81 eV.", "The remaining notes are on the crystal's structure and ground state.", "The crystal's relaxation moved far from the starting structure.", "The crystal lies 50 meV per atom above another structure of this formula, a measured one (COD 1526108) in space group P-1 too but with its atoms arranged differently.", "The magnetic order is undecided, since the lowest states are too close to rank with confidence. DFT often gives a metal weak moments that the real one lacks, so this one's may not be real."]}, "run_times": {"this_property": ["Our DFT code, r²SCAN+rVV10 single point with density of states (20 atoms, 120 k-points, 630-point k-mesh for the density of states, spin-polarised): 22 min on 16 vCPUs (AMD EPYC).", "Our DFT code, r²SCAN+rVV10 single point with density of states (20 atoms, 384 k-points, 630-point k-mesh for the density of states, spin-polarised): 11 min on 32 vCPUs (AMD EPYC).", "Our DFT code, r²SCAN+rVV10 single point with density of states, with its SCF unconverged (20 atoms, 384 k-points, 630-point k-mesh for the density of states, spin-polarised): 34 min on 16 vCPUs (AMD EPYC).", "Together these used 21 vCPU-hours."]}}